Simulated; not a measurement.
{"conductor": "IrAl (CsCl type)", "boundary": "Σ17 (334)[1-10] symmetric tilt boundary", "disorientation_deg": 61.9, "series": ["The resistance of grain boundaries in IrAl (CsCl type): symmetric tilt about [1-10]", "The resistance of the Σ17 (334)[1-10] symmetric tilt boundary in cubic conductors"], "method": "Landauer transmission at zero bias between two semi-infinite perfect crystals, from plane-wave PAW DFT in our DFT code, in r²SCAN, PBEsol, LAK (the meta-GGA of Lebeda, Aschebrock and Kümmel) and PBEsol+SOC (with spin–orbit coupling), all on one structure. The junction's potential comes from a slab of 188 atoms, with about 15 Å or more of each crystal, k-points that span 57 Å or more, Fermi–Dirac occupations at 300 K and no search for lower electronic states. Each crystal's potential comes from a bulk run of its own. The plane waves fade out smoothly around 570 eV in r²SCAN, 330 eV in PBEsol, 570 eV in LAK and 330 eV in PBEsol+SOC. The conductance per area, G, is averaged over the electrons' energies at 300 K, with the atoms at rest, and is summed over 750 inequivalent k-points in r²SCAN, which the program refined. With G₁ and G₂ the perfect crystals' ballistic conductances, the specific resistance is 1/G − (1/G₁ + 1/G₂)/2, a formula that takes the arriving electrons' directions to be randomised. 1 fΩ m² is 10⁻¹⁵ Ω m². In r²SCAN, PBEsol, LAK and PBEsol+SOC we left out the program's second self-consistent run, at 300 K and on refined k-points.", "structure_found_by": "The clean boundary is flat, ordered and at 0 K. 311 trials on interatomic potentials, ranked by the learned potential PET-MAD, proposed its forms, at the crystal's own composition. r²SCAN relaxed the best in a periodic bicrystal, whose boundaries are about 13 Å apart, and this is the lowest that ended soundly, or the simplest that ties with it. It was then set between two perfect crystals at r²SCAN's lattice, which were held at the offset of that bicrystal's grains, and r²SCAN relaxed the 19 Å between them again, in a slab with about 7 Å or more of each.", "tests": "On 15 ordered grain boundaries in 11 conductors, 25 Å of each crystal in the slab changed the resistance by at most 0.5%. Relaxing a region about 10 Å thicker around each of those boundaries changed its resistance by at most 2%. As a second code, SIESTA with TBtrans repeated 200 of our smaller ordered boundaries in PBEsol, on the same structures and by the same formula. Of those, 95 had a guest, and 183 were drawn at random. It gave no result on 2 more. Our DFT code's whole resistance differed from SIESTA's by a median 1.3%, and by at most 20%.", "lab_check": "We found no usable measurement of the resistance of a boundary or fault in such a compound. On elemental metals' clean boundaries this method missed its lab check, as in earlier studies, since real polycrystals resisted up to several times as much.", "doubts": ["Some of these results are doubtful; see the notes after them."], "results": {"r²SCAN": {"specific_resistance_fOhm_m2": 9.46, "conductance_per_fOhm_m2": 0.07881, "perfect_crystal's_ballistic_conductance_per_fOhm_m2": 0.31, "percent_of_channels_reflected": 74.6, "program's_estimate_of_the_k_sum's_error_in_the_conductance_percent": 0.8}, "PBEsol": {"specific_resistance_fOhm_m2": 8.67, "conductance_per_fOhm_m2": 0.08524, "perfect_crystal's_ballistic_conductance_per_fOhm_m2": 0.326, "percent_of_channels_reflected": 73.9, "program's_estimate_of_the_k_sum's_error_in_the_conductance_percent": 0.8}, "LAK": {"specific_resistance_fOhm_m2": 11.0, "conductance_per_fOhm_m2": 0.06881, "perfect_crystal's_ballistic_conductance_per_fOhm_m2": 0.282, "percent_of_channels_reflected": 75.6, "program's_estimate_of_the_k_sum's_error_in_the_conductance_percent": 0.8}, "PBEsol+SOC": {"specific_resistance_fOhm_m2": 9.48, "conductance_per_fOhm_m2": 0.0785, "perfect_crystal's_ballistic_conductance_per_fOhm_m2": 0.307, "percent_of_channels_reflected": 74.4, "program's_estimate_of_the_k_sum's_error_in_the_conductance_percent": 0.8}}, "range_across_methods_as_percent_of_their_mean": 24.1, "resistivity_that_one_such_boundary_across_a_line_every_10_nm_would_add_uOhm_cm": {"r²SCAN": 94.6, "PBEsol": 86.7, "LAK": 110, "PBEsol+SOC": 94.8}, "copper_calculated_likewise": {"boundary": "Σ5 (210)[001] symmetric tilt boundary", "specific_resistance_fOhm_m2": {"r²SCAN": 0.142, "PBEsol": 0.14, "LAK": 0.146}, "this_boundary's_over_that": {"r²SCAN": 67, "PBEsol": 62, "LAK": 75}}, "the_boundary": {"about": "In r²SCAN, for the clean boundary in the periodic bicrystal. A bond joins unlike atoms within 3.24 Å. An atom is disturbed if its neighbours lie, as a root mean square, over a tenth of the shortest bond from their places in either grain.", "lattice_constants_A": [2.994, 2.994, 2.994], "energy_J_m2": 1.595, "excess_volume_A3_per_A2": 0.48, "repeat's_area_A2": 52.3, "the_boundary's_plane_is": "no mirror or glide plane", "disturbed_atoms_per_nm2": 40.2, "net_bonds_missing_per_nm2": 17.2, "shortest_distances_A": {"bicrystal": {"Al–Al": 2.64, "Al–Ir": 2.41, "Ir–Ir": 2.75}, "bulk": {"Al–Al": 2.99, "Al–Ir": 2.59, "Ir–Ir": 2.99}}}, "its_electrons": {"method": "r²SCAN", "percent_reflected_at_0.15_eV_below_the_Fermi_level_at_it_and_0.15_eV_above": [70, 75, 78], "least_and_most_Bader_charge_e": {"between_the_crystals": {"Al": [2.11, 2.33], "Ir": [-3.42, -1.76]}, "in_the_lower_crystal": {"Al": 2.33, "Ir": -2.32}}}, "structure": {"repeat_in_the_plane_A": [[4.2336, 0.0, 0.0], [0.0, 12.3429, 0.0]], "lower_crystal": {"fills_the_heights_below_A": 3.255, "vectors_A": [[4.2336, 0.0, 0.0], [0.0, 12.3429, 0.0], [-2.1168, -3.6303, 0.5134]], "atoms_A": [["Ir", 2.117, 11.965, 4.025], ["Al", 2.117, 12.328, 6.592]]}, "atoms_between_A": [["Al", 2.117, 9.422, 3.508], ["Ir", 0.0, 3.248, 3.516], ["Al", 0.0, 5.785, 4.017], ["Ir", 2.117, 11.961, 4.02], ["Al", 2.117, 2.158, 4.539], ["Ir", 0.0, 8.327, 4.531], ["Al", 0.0, 10.867, 5.058], ["Ir", 2.117, 4.699, 5.047], ["Al", 2.117, 7.24, 5.554], ["Ir", 0.0, 1.063, 5.549], ["Al", 0.0, 3.604, 6.086], ["Ir", 2.117, 9.786, 6.055], ["Al", 2.117, -0.034, 6.596], ["Ir", 0.0, 6.144, 6.575], ["Al", 0.0, 8.704, 7.116], ["Ir", 2.117, 2.511, 7.095], ["Ir", 0.0, 11.223, 7.603], ["Al", 2.117, 5.052, 7.633], ["Ir", 2.117, 7.62, 8.065], ["Al", 0.0, 1.4, 8.106], ["Ir", 0.0, 3.941, 8.618], ["Al", 2.117, 10.152, 8.694], ["Ir", 2.117, 0.313, 9.117], ["Al", 0.0, 6.495, 9.146], ["Ir", 0.0, 9.046, 9.632], ["Al", 2.117, 2.889, 9.808], ["Ir", 2.117, 5.374, 10.129], ["Al", 0.0, 11.541, 10.314], ["Ir", 0.0, 1.763, 10.589], ["Al", 2.117, 7.916, 10.601], ["Al", 0.0, 4.344, 11.217], ["Ir", 2.117, 10.48, 11.216], ["Ir", 0.0, 6.815, 11.629], ["Al", 2.117, 0.708, 11.661], ["Al", 0.0, 9.53, 12.823], ["Al", 2.117, 5.693, 12.924], ["Al", 0.0, 2.328, 12.941], ["Ir", 0.0, 12.063, 12.977], ["Ir", 2.117, 8.257, 12.986], ["Ir", 2.117, 3.293, 13.927], ["Al", 2.117, 0.688, 14.294], ["Ir", 0.0, 6.973, 14.381], ["Al", 0.0, 4.49, 14.658], ["Ir", 2.117, 10.5, 14.747], ["Ir", 0.0, 1.767, 15.355], ["Al", 2.117, 7.984, 15.39], ["Al", 0.0, 11.552, 15.635], ["Ir", 2.117, 5.464, 15.862], ["Al", 2.117, 2.905, 16.337], ["Ir", 0.0, 9.085, 16.381], ["Ir", 2.117, 0.348, 16.846], ["Al", 0.0, 6.53, 16.831], ["Al", 2.117, 10.187, 17.282], ["Ir", 0.0, 3.977, 17.354], ["Al", 0.0, 1.431, 17.856], ["Ir", 2.117, 7.637, 17.918], ["Al", 2.117, 5.086, 18.349], ["Ir", 0.0, 11.264, 18.376], ["Ir", 2.117, 2.539, 18.902], ["Al", 0.0, 8.734, 18.871], ["Al", 2.117, -0.004, 19.384], ["Ir", 0.0, 6.174, 19.411], ["Al", 0.0, 3.637, 19.895], ["Ir", 2.117, 9.812, 19.917], ["Al", 2.117, 7.267, 20.431], ["Ir", 0.0, 1.099, 20.431], ["Al", 0.0, 10.901, 20.926], ["Ir", 2.117, 4.726, 20.936], ["Al", 2.117, 2.185, 21.454], ["Ir", 0.0, 8.357, 21.448], ["Al", 0.0, 5.818, 21.963], ["Ir", 2.117, 11.991, 21.955]], "upper_crystal": {"fills_the_heights_above_A": 22.213, "vectors_A": [[-4.2336, 0.0, 0.0], [0.0, -12.3429, 0.0], [2.1168, 3.6303, 0.5134]], "atoms_A": [["Ir", 2.117, 0.378, 16.823], ["Al", 2.117, 0.015, 19.39]]}}, "notes_on_the_results": {"doubts": ["In r²SCAN, PBEsol, LAK and PBEsol+SOC: a crystal's potential in the slab strays from its bulk's by over 0.15 eV somewhere, so the slab may be too short.", "In the transmission's longer slab r²SCAN leaves a force of 0.18 eV/Å on a relaxed atom."]}, "run_times": ["r²SCAN relaxation between two leads, in our DFT code (128 atoms): 121 s on 32 vCPUs (AMD EPYC).", "r²SCAN transmission in our DFT code (188 atoms): 3,328 s on 32 vCPUs (AMD EPYC).", "PBEsol transmission in our DFT code (188 atoms): 7,175 s on 32 vCPUs (Intel Xeon).", "LAK transmission in our DFT code (188 atoms): 6,022 s on 32 vCPUs (Intel Xeon).", "PBEsol+SOC transmission in our DFT code (188 atoms): 921 s on one H100."]}